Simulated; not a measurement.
{"fragment": "(CH3)3CNH2", "formula": "C4H11N", "covered_by": "Al*, 24 in the cell, or 17.2 a nm²", "face": "Al₃Ta(110)", "about": "Part of a network of reactions for the thermal atomic layer deposition of Al3Ta on itself. The slab was cut from the crystal at rev-vdW-DF2's lattice (a = 3.846, c = 8.550 Å), and is 8.1 Å thick, with its lowest 57% of atoms held and Al outermost. In rev-vdW-DF2 it had the lowest surface energy of 23 endings of 9 low-index faces that aren't polar, each in its smallest cell, at chemical potentials midway between those of the film's equilibria with its two neighbouring solids. In rev-vdW-DF2's tests of this slab with Cl, CO and an adatom, a finer k-mesh than the energies' moved an energy of adsorption by up to 0.01 eV (0.7%), a wider cell (where the site was the same) by 0.01 eV (0.6%), and more held layers by 0.04 eV (2.3%), where the percentages are of those energies' mean size.", "method": "Plane-wave PAW DFT in our DFT code. rev-vdW-DF2 made the structures and vibrations, from starts that learned potentials proposed, and r²SCAN+rVV10, optB88-vdW and RPBE are single points on those structures. optB88-vdW is close kin to rev-vdW-DF2, so their agreement shows little. RPBE has no dispersion, so it binds large fragments too weakly, to the slab and to each other. A star marks what is adsorbed. Energies are electronic, with no zero-point energy unless they say so. PET-MAD ran with D3 dispersion. The slab is Al66Ta18, with its lowest 48 atoms held, in a cell of 1.40 nm² by 30 Å, with a dipole correction. Its k-mesh is 2×2 shifted for structures and 3×3 for energies, which are extrapolated from a Gaussian smearing of 0.2 eV. Each energy had a search for lower electronic states. rev-vdW-DF2's also tested for a magnet, and the other methods have spin only where it found one. In a bond or a structure the slab's atoms are marked (s) and the layer's (l), and z is from the slab's highest atom under the layer alone. Atoms count as bonded within 1.22 times the sum of their covalent radii plus 0.1 Å, and hollows of different stacking aren't told apart. Wavenumbers are with the slab held still, so by the reduced mass the stretch of a bond to one of its atoms is too low, by up to about half where that atom is much the lighter. The layer is held still too, so the stretch of a heavy atom's bond to one of its light atoms can be several times too low. The layer serves as the surface. Its atoms stay near their places in the lowest arrangement found in which all touch the slab, and none of the slab's moves by over about 1.8 Å. Each energy is taken against that layer alone. Whatever the equation names is added to the whole layer. Whether such a layer would form, or last at a process's temperature, isn't tested here.", "the_layer_alone_in_rev-vdW-DF2": {"copies_by_their_bonds": {"Al to 1 Al": 12, "Al to 5 Al": 6, "Al to 4 Al and 1 Ta": 6}, "contacts_of_bonding_length_between_copies": {"Al–Al": 72}}, "known_errors": ["Against 9 binding energies of H, O and small molecules on Ru, Rh and Ir, derived from measurements, the mean absolute error was 0.33 eV (29% of the mean size) in rev-vdW-DF2, 0.49 (43%) in r²SCAN+rVV10, 0.33 (29%) in optB88-vdW and 0.29 (25%) in RPBE. In rev-vdW-DF2, all of them were too strong. RPBE's error is mostly that of NH₃ and two alkanes, which it binds too weakly or not at all. In rev-vdW-DF2, 7 differences between them of over 0.2 eV (0.61 on average) were 25% off, and 100% had the right sign. So rev-vdW-DF2 missed our pass mark (0.2 eV and 25%, with differences under 50% off and 85% right in sign). Trends between faces are barely tested. No measured case had a halogen, a precursor or a large ligand, or was on Mo or a compound.", "That check is of clean faces. Among spectators only two values were checked, water's binding among O on Ru and CO's barrier to burning among O on Rh (with 0.44 of a layer, against the measured 0.5), and the mean absolute error was 0.18 eV (20% of the mean size) in rev-vdW-DF2, 0.33 (37%) in r²SCAN+rVV10, 0.18 (21%) in optB88-vdW and 0.27 (30%) in RPBE. These are too few for a pass.", "A lower arrangement may exist. A fragment that is no step's reactant has seldom had such a start.", "Of 161 random states and tops on covered faces, a search twice as long from another seed found one lower by over 0.1 eV for 29 (18%), by 1.12 eV at most, and only a higher one for 25. It found one for 1 of the 2 that had none.", "In 14 random cases with no spin in the narrower cells, VASP's r²SCAN+rVV10 gave the saddles' heights over their two ends within 0.008 eV of this program's on average (1.0% of their mean size), and 0.04 eV at worst."], "search": "The learned potential PET-MAD relaxed 112 starts, and then 96 changes to the lowest. Another learned potential relaxed the lowest again, with more starts. DFT relaxed 5 of the proposed structures.", "reaction": "(CH3)3CNH2(g) → (CH3)3CNH2*", "its_energy_eV": {"covered": {"rev-vdW-DF2": -0.98, "r²SCAN+rVV10": -1.02, "optB88-vdW": -1.07, "RPBE": -0.28, "range": "0.79 eV, 94% of their mean size (0.09 eV without RPBE)", "signs": "agree"}, "clean": {"rev-vdW-DF2": -1.17, "r²SCAN+rVV10": -1.26, "optB88-vdW": -1.23, "RPBE": -0.44}}, "rise_from_the_clean_face_eV": {"rev-vdW-DF2": 0.19, "r²SCAN+rVV10": 0.24, "optB88-vdW": 0.16, "RPBE": 0.16, "range": "0.08 eV, 43% of their mean size (0.08 eV without RPBE)", "signs": "agree"}, "in_rev-vdW-DF2": {"bonded": "N to 1 Al", "bonded_on_the_clean_face": "N to 1 Al", "bonds_to_the_slab_Å": {"N14–Al(l)": [2.1]}, "own_bonds_Å": {"C1–C5": 1.53, "C5–C6": 1.53, "C5–C10": 1.53, "C5–N14": 1.51}, "bader_charge_e": -0.09, "bader_charges_e": {"C1": 0.01, "C5": 0.31, "C6": 0.02, "C10": 0.01, "N14": -1.17}, "work_function_eV": {"the_layer_alone": 4.35, "with_it": 3.46}, "wavenumbers_cm-1": "36 41 51 113 119 184 232 283 287 324 358 402 426 501 616 723 866 909 915 936 989 1005 1101 1106 1186 1250 1299 1356 1359 1385 1423 1424 1427 1445 1456 1459 1546 2930 2933 2938 2996 2999 3003 3012 3014 3019 3242 3304", "structure_Å": "C1 0.00 0.00 6.36; H2 0.82 -0.73 6.31; H3 0.07 0.53 7.31; H4 0.14 0.73 5.54; C5 -1.36 -0.69 6.25; C6 -1.55 -1.68 7.40; H7 -2.52 -2.19 7.33; H8 -1.52 -1.16 8.37; H9 -0.76 -2.44 7.40; C10 -2.49 0.35 6.24; H11 -2.49 0.90 7.20; H12 -2.35 1.08 5.43; H13 -3.47 -0.12 6.12; N14 -1.41 -1.46 4.95; H15 -2.26 -2.05 4.95; H16 -0.62 -2.12 4.93; Al(l) -1.49 -0.56 3.06"}, "run_times": ["a search for a fragment's layers with the learned potential PET-MAD (114 atoms): 2,377 s on 16 vCPUs (AMD EPYC).", "anneals by molecular dynamics, and relaxations with a learned potential, and not DFT (108 atoms): 143 s on one shared H100.", "relaxations with a learned potential, and not DFT, 2 runs (108 to 124 atoms): 1 to 19 s each on one shared H100.", "rev-vdW-DF2 relaxation of a slab in our DFT code, 7 runs (108 to 124 atoms): 69 to 1,179 s each on 16 vCPUs (AMD EPYC, Intel Xeon).", "rev-vdW-DF2 single point on a slab in our DFT code, with a search for lower electronic states, 4 runs (108 to 124 atoms): 59 to 486 s each on 16 vCPUs (AMD EPYC, Intel Xeon).", "a search for a fragment's poses with the learned potential PET-MAD (124 atoms): 1,033 s on 16 vCPUs (AMD EPYC).", "r²SCAN+rVV10 single point on a slab in our DFT code, with a search for lower electronic states, 2 runs (108 to 124 atoms): 218 to 368 s each on 16 vCPUs (AMD EPYC, Intel Xeon).", "optB88-vdW single point on a slab in our DFT code, with a search for lower electronic states, 2 runs (108 to 124 atoms): 53 to 71 s each on 16 vCPUs (AMD EPYC).", "RPBE single point on a slab in our DFT code, with a search for lower electronic states, 2 runs (108 to 124 atoms): 61 to 64 s each on 16 vCPUs (Intel Xeon).", "rev-vdW-DF2 force constants of an adsorbate by finite differences in our DFT code, 3 runs (124 atoms): 1,108 to 2,764 s each on 16 vCPUs (Intel Xeon)."]}